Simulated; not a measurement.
{"step": "H2* → 2 H*", "covered_by": "F*, 8 in the cell, or 7.1 a nm²", "face": "Mo(110)", "about": "Part of a network of reactions for the thermal atomic layer deposition of Mo on itself. The slab was cut from the crystal at rev-vdW-DF2's lattice (a = 3.149 Å), and is 6.7 Å thick, with its lowest 50% of atoms held. In rev-vdW-DF2's tests of this slab with Cl, CO and an adatom, a finer k-mesh than the energies' moved an energy of adsorption by up to 0.03 eV (1.5%), a wider cell (where the site was the same) by 0.02 eV (0.8%), and more held layers by 0.02 eV (0.9%), where the percentages are of those energies' mean size. ", "method": "Plane-wave PAW DFT in our DFT code. rev-vdW-DF2 made the structures and vibrations, from starts that learned potentials proposed, and r²SCAN+rVV10, optB88-vdW and RPBE are single points on those structures. optB88-vdW is close kin to rev-vdW-DF2, so their agreement shows little. RPBE has no dispersion, so it binds large fragments too weakly, to the slab and to each other. A star marks what is adsorbed. Energies are electronic, with no zero-point energy unless they say so. PET-MAD ran with D3 dispersion. The slab is Mo64, with its lowest 32 atoms held, in a cell of 1.12 nm² by 22.5 Å, with a dipole correction. Its k-mesh is 2×2 shifted for structures and 3×3 for energies, which are extrapolated from a Gaussian smearing of 0.2 eV. Each energy had a search for lower electronic states. rev-vdW-DF2's also tested for a magnet, and the other methods have spin only where it found one. In a bond or a structure the slab's atoms are marked (s) and the layer's (l), and z is from the slab's highest atom under the layer alone. Atoms count as bonded within 1.22 times the sum of their covalent radii plus 0.1 Å, and hollows of different stacking aren't told apart. Wavenumbers are with the slab held still, so by the reduced mass the stretch of a bond to one of its atoms is too low, by up to about half where that atom is much the lighter. The layer is held still too, so the stretch of a heavy atom's bond to one of its light atoms can be several times too low. The layer's copies are spectators, and whatever the equation names is added to them. Every structure has that same count, which stay whole on the slab but are arranged anew, and its energy is taken against the layer alone, as its own search arranged it, which needn't be the lowest way. What is added can squeeze the spectators into the rest of a small cell, which can cost more than on a wide face at this coverage. Only a metal atom that is added, bare or in a complex, may bond to spectators, and not if one of its ligands is their like. Any other bond to one counts as another species, and so as another step. Whether such a layer would form, or last at a process's temperature, isn't tested here. Each reactant and product is at its lowest found, in a cell of its own with the whole layer. But H2* was sought by landing the free molecule, so a lower form may lie behind a barrier. A path may pass through such a form, and the values still count from the given one.", "the_layer_alone_in_rev-vdW-DF2": {"copies_by_their_bonds": {"F to 2 Mo": 8}}, "search": "The learned potential PET-MAD began 18 scans and 40 guesses with the bonds half made, tried tops in 112 further arrangements of the spectators, and refined the lowest. DFT tried 3 of its lowest paths, and a lower one may exist. Moves between sites, of the spectators too, are taken to be faster than the step.", "known_errors": ["Against 15 barriers of small molecules on Ru, Rh, Ir and NiAl, derived from measurements (three are those of functionals that match molecular beams, one of them RPBE), the mean absolute error was 0.41 eV (46% of the mean size) in rev-vdW-DF2, 0.50 (55%) in r²SCAN+rVV10, 0.35 (39%) in optB88-vdW and 0.16 (18%) in RPBE. On average rev-vdW-DF2 put the 7 from the gas 0.56 eV (77%) too low, the 5 splittings on the surface 0.29 eV (31%) too low and the 3 recombinations 0.28 eV (22%) too high. In rev-vdW-DF2, 29 differences between them of over 0.2 eV (0.87 on average) were 58% off, and 86% had the right sign. So rev-vdW-DF2 missed our pass mark (0.2 eV and 25%, with differences under 50% off and 85% right in sign). RPBE met it. Trends between faces are barely tested. No measured case had a halogen, a precursor or a large ligand, or was on Mo or a silicide.", "That check is of clean faces. Among spectators only two values were checked, water's binding among O on Ru and CO's barrier to burning among O on Rh (with 0.44 of a layer, against the measured 0.5), and the mean absolute error was 0.18 eV (20% of the mean size) in rev-vdW-DF2, 0.33 (37%) in r²SCAN+rVV10, 0.18 (21%) in optB88-vdW and 0.27 (30%) in RPBE. These are too few for a pass.", "A lower arrangement may exist. A fragment that is no step's reactant has seldom had such a start.", "Of 161 random states and tops on covered faces, a search twice as long from another seed found one lower by over 0.1 eV for 29 (18%), by 1.12 eV at most, and only a higher one for 25. It found one for 1 of the 2 that had none.", "In 14 random cases with no spin in the narrower cells, VASP's r²SCAN+rVV10 gave the saddles' heights over their two ends within 0.008 eV of this program's on average (1.0% of their mean size), and 0.04 eV at worst."], "outcome": "The top is a saddle that was converged on DFT's forces, with a negative curvature along its mode. DFT relaxations from its two sides gave the structures before and after it. Those could stop at 0.05 eV/Å, so either may be a shelf and no true minimum. The saddle's mode hardly changes the reacting H–H distance, so it's mainly another motion, such as a turn, a slide or an approach to the slab.", "top_above_the_reactants_eV": {"covered": {"rev-vdW-DF2": 0.08, "r²SCAN+rVV10": 0.05, "optB88-vdW": 0.07, "RPBE": 0.17, "range": "0.12 eV, of values near zero (0.03 eV without RPBE)"}, "clean": {"rev-vdW-DF2": 0.07, "r²SCAN+rVV10": 0.05, "optB88-vdW": 0.09, "RPBE": 0.07}}, "top_above_the_free_molecule_eV": {"covered": {"rev-vdW-DF2": -0.02, "r²SCAN+rVV10": -0.19, "optB88-vdW": 0.04, "RPBE": 0.31, "range": "0.50 eV, 357% of their mean size (0.23 eV without RPBE)", "signs": "differ"}, "clean": {"rev-vdW-DF2": -0.33, "r²SCAN+rVV10": -0.45, "optB88-vdW": -0.27, "RPBE": -0.14}}, "top_above_the_products_eV": {"covered": {"rev-vdW-DF2": 0.87, "r²SCAN+rVV10": 0.94, "optB88-vdW": 0.83, "RPBE": 0.9, "range": "0.11 eV, 12% of their mean size (0.11 eV without RPBE)"}, "clean": {"rev-vdW-DF2": 1.08, "r²SCAN+rVV10": 1.18, "optB88-vdW": 1.08, "RPBE": 1.02}}, "reaction_energy_eV": {"covered": {"rev-vdW-DF2": -0.79, "r²SCAN+rVV10": -0.89, "optB88-vdW": -0.76, "RPBE": -0.73, "range": "0.16 eV, 20% of their mean size (0.13 eV without RPBE)", "signs": "agree"}, "clean": {"rev-vdW-DF2": -1.01, "r²SCAN+rVV10": -1.13, "optB88-vdW": -0.99, "RPBE": -0.95}}, "rise_of_the_top_from_the_clean_face_eV": {"rev-vdW-DF2": 0.32, "r²SCAN+rVV10": 0.26, "optB88-vdW": 0.3, "RPBE": 0.45, "range": "0.19 eV, 57% of their mean size (0.06 eV without RPBE)", "signs": "agree"}, "entrance": "PET-MAD pressed the molecule through the layer onto the slab and lifted it off in several ways, and DFT relaxed only the highest point of the lowest one or two, with the height of its centre held and springs that keep its bonds from stretching far, which can raise it. A point whose layer then moved by over 0.8 Å is passed over, so the easiest way in may be lower. It lay 3.9 Å from the slab, and at -0.06 eV against the free molecule in rev-vdW-DF2. So no clear barrier over the gas was seen, but the potential may hide one further in.", "rates": {"about": "By transition-state theory, at kT/h over the highest in free energy of the top and the two sides, with no tunnelling, diffusion or count of equivalent paths. Where two fragments meet, a constant is per site, and is to be multiplied by both coverages. The adsorbate's atoms vibrate harmonically on a rigid slab, with imaginary modes and those under 50 cm⁻¹ raised to that, which understates the entropy of what is loosely bound. They leave out the layer's own vibrations and the entropy of its arrangements.", "°C": [200, 300, 400], "forward": {"rev-vdW-DF2_zero_point_change_to_the_top_eV": -0.01, "rev-vdW-DF2_prefactor_over_the_top_at_300_°C_per_s": "6.1e+12", "log10_rate_constant_per_s": {"rev-vdW-DF2": [12.0, 12.2, 12.3], "r²SCAN+rVV10": [12.4, 12.5, 12.6], "optB88-vdW": [12.1, 12.3, 12.4], "RPBE": [11.1, 11.5, 11.7], "range": [1.3, 1.0, 0.9], "range_without_RPBE": [0.4, 0.3, 0.3]}}, "backward": {"rev-vdW-DF2_zero_point_change_to_the_top_eV": 0.0, "rev-vdW-DF2_prefactor_over_the_top_at_300_°C_per_s": "1.7e+13", "log10_rate_constant_per_s": {"rev-vdW-DF2": [3.9, 5.6, 6.8], "r²SCAN+rVV10": [3.2, 5.0, 6.3], "optB88-vdW": [4.3, 5.9, 7.1], "RPBE": [3.6, 5.4, 6.6], "range": [1.1, 0.9, 0.8], "range_without_RPBE": [1.1, 0.9, 0.8]}}, "from_the_gas": {"about": "Of an ideal gas that is trapped at every collision, and then either leaves or takes this step, on 15 sites a nm². It assumes a free way to where the path begins, which may be a ready hole in the layer, so the real chance may be orders of magnitude lower.", "collisions_per_site_and_s_at_10_Pa": [57000.0, 52000.0, 48000.0], "log10_chance_per_collision_if_the_way_in_is_free": {"rev-vdW-DF2": [-2.2, -2.1, -2.0], "r²SCAN+rVV10": [-0.5, -0.7, -0.8], "optB88-vdW": [-2.8, -2.6, -2.4], "RPBE": [-5.7, -5.0, -4.5], "range": [5.2, 4.3, 3.7], "range_without_RPBE": [2.3, 1.9, 1.6]}}}, "in_rev-vdW-DF2": {"apart": {"H2*": "H to 1 Mo (×2)", "H*": "H to 3 Mo"}, "along_the_path": {"before": {"eV_against_the_top_on_the_structures_mesh": -0.07, "parting_H1–H2_Å": 0.82, "bonded": "H to 1 Mo (×2)"}, "top": {"eV_against_the_top_on_the_structures_mesh": 0.0, "parting_H1–H2_Å": 0.83, "bonded": "H to 1 Mo (×2)"}, "after": {"eV_against_the_top_on_the_structures_mesh": -0.87, "parting_H1–H2_Å": 2.45, "bonded": "H to 2 Mo; H to 3 Mo"}}, "at_the_top": {"bonds_to_the_slab_Å": {"H1–Mo(s)": [1.97], "H2–Mo(s)": [1.98]}, "own_bonds_Å": {"H1–H2": 0.83}, "bader_charge_e": -0.05, "bader_charges_e": {"H1": -0.02, "H2": -0.03}, "work_function_eV": {"the_layer_alone": 5.54, "with_it": 5.34}, "wavenumbers_cm-1": "184 323 467 714 1284 3035", "to_the_nearest_spectators_Å": ["H1–F(l) 2.42", "H2–F(l) 2.61", "H1–F(l) 2.64"], "structure_Å": "H1 0.00 0.00 1.79; H2 -0.75 -0.34 1.89; Mo(s) -0.79 0.26 0.01; F(l) -0.65 2.31 1.49; F(l) -3.24 -1.07 1.60; F(l) 1.31 -2.28 1.56"}}, "notes": ["In RPBE the reactant lies above the free molecule at this structure, so barriers and rates from that state mean little there."], "doubts": ["Some of these results are doubtful; see the notes after them."], "notes_on_the_results": {"doubts": ["On PET-MAD 17 of 40 starts of H2* on the clean face broke up, so it may split as it lands. Its state is only the lowest that stayed whole.", "On a rigid slab the saddle has no imaginary mode, so its lowest one is left out of the rates."]}, "run_times": ["a search for a fragment's layers with the learned potential PET-MAD (90 atoms): 5,253 s on 16 vCPUs (AMD EPYC).", "anneals by molecular dynamics, and relaxations with a learned potential, and not DFT (72 atoms): 98 s on one shared H100.", "relaxations with a learned potential, and not DFT (72 atoms): 1 s on one shared H100.", "rev-vdW-DF2 relaxation of a slab in our DFT code, 4 runs (72 atoms): 40 to 56 s each on 16 vCPUs (AMD EPYC).", "rev-vdW-DF2 single point on a slab in our DFT code, with a search for lower electronic states, 3 runs (72 to 74 atoms): 21 to 308 s each on 16 vCPUs (AMD EPYC).", "a search for a fragment's poses with the learned potential PET-MAD (66 atoms): 113 s on 16 vCPUs (AMD EPYC).", "a search for a step's saddles with the learned potential PET-MAD, 2 runs (66 to 74 atoms): 154 to 903 s each on 16 vCPUs (AMD EPYC).", "a search for a fragment's poses among spectators with the learned potential PET-MAD (74 atoms): 387 s on 16 vCPUs (Intel Xeon).", "rev-vdW-DF2 search for a saddle and its ends in our DFT code, with the learned potential PET-MAD choosing the steps (74 atoms): 1,992 s on 16 vCPUs (Intel Xeon).", "r²SCAN+rVV10 single point on a slab in our DFT code, with a search for lower electronic states, 2 runs (72 to 74 atoms): 111 to 253 s each on 16 vCPUs (AMD EPYC, Intel Xeon).", "optB88-vdW single point on a slab in our DFT code, with a search for lower electronic states, 2 runs (72 to 74 atoms): 48 to 96 s each on 16 vCPUs (AMD EPYC, Intel Xeon).", "RPBE single point on a slab in our DFT code, with a search for lower electronic states, 2 runs (72 to 74 atoms): 32 to 40 s each on 16 vCPUs (AMD EPYC).", "rev-vdW-DF2 force constants of an adsorbate by finite differences in our DFT code (74 atoms): 162 s on 16 vCPUs (AMD EPYC)."]}